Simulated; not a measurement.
{"conductor": "MoSi2 (C11b)", "boundary": "(112)[1-10] symmetric tilt boundary", "disorientation_deg": 60, "guest": "Co in place of Mo", "series": ["The resistance that guests add to the (112)[1-10] symmetric tilt boundary of MoSi2 (C11b)", "The resistance that Co adds to conductors' grain boundaries"], "method": "Landauer transmission at zero bias between two semi-infinite perfect crystals, from plane-wave PAW DFT in our DFT code, in r²SCAN, PBEsol and LAK (the meta-GGA of Lebeda, Aschebrock and Kümmel), all on one structure. The junction's potential comes from a slab of 107 atoms, with about 25 Å or more of each crystal, k-points that span 38 Å or more, a Gaussian smearing of 0.1 eV and no search for lower electronic states. The program then solved that slab again with Fermi–Dirac occupations at 300 K, on k-points that it chose for an error of 1% in the resistance (784 inequivalent ones in r²SCAN, where the table of runs counts the first run's). Each crystal's potential comes from a bulk run of its own. The plane waves fade out smoothly around 510 eV in r²SCAN, 390 eV in PBEsol and 570 eV in LAK. The conductance per area, G, is averaged over the electrons' energies at 300 K, with the atoms at rest, and is summed over 1,475 inequivalent k-points in r²SCAN, which the program refined. With G₁ and G₂ the perfect crystals' ballistic conductances, the specific resistance is 1/G − (1/G₁ + 1/G₂)/2, a formula that takes the arriving electrons' directions to be randomised. 1 fΩ m² is 10⁻¹⁵ Ω m². Those sizes and methods are of the cell with 4.89 guests per nm². The clean boundary has the same cutoffs, in its own repeat.", "structure_found_by": "The clean boundary is flat, ordered and at 0 K. 1,605 trials on interatomic potentials, ranked by the learned potential PET-MAD, proposed its forms, at the crystal's own composition. r²SCAN relaxed the best in a periodic bicrystal, whose boundaries are about 14 Å apart, and this is the lowest that ended soundly, or the simplest that ties with it. It was then set between two perfect crystals at r²SCAN's lattice, which were held at the offset of that bicrystal's grains, and r²SCAN relaxed the 21 Å between them again, in a slab with about 7 Å or more of each. At 1.22 guests per nm², a learned potential proposed the guest's sites, r²SCAN relaxed 2 of them, and the lowest sound one was taken. Each denser cell starts from that site in a smaller repeat, with no new search, so it needn't be the lowest form at its coverage, and whether it would form wasn't calculated. Every cell was relaxed as a bicrystal with guests at one of its two boundaries, whose grains could part and slide, and then between perfect crystals as the clean one was. The guests are an ordered array, and not a random one. The dilute guest had no moment over 0.1 μB, so no cell has spin.", "tests": "On 15 ordered grain boundaries in 11 conductors, 25 Å of each crystal in the slab changed the resistance by at most 0.5%. Relaxing a region about 10 Å thicker around each of those boundaries changed its resistance by at most 2%. As a second code, SIESTA with TBtrans repeated 200 of our smaller ordered boundaries in PBEsol, on the same structures and by the same formula. Of those, 95 had a guest, and 183 were drawn at random. It gave no result on 2 more. Our DFT code's whole resistance differed from SIESTA's by a median 1.3%, and by at most 20%. In seven null tests, in which the guest was the host's own atom in a shaken supercell, the resistance came within 1.5% of the clean boundary's, and our margin for a real change is twice that. Without the refined run, what the guests add in the main method moved by a median 0.2% of the clean boundary's resistance, and by at most 3%, in 51 cells of 19 cases. A null test at copper's coherent twin was then 3.6% off, so without that run the margin is 7% at a boundary that reflects under a tenth. None of those 51 cells was of this crystal.", "lab_check": "We found no usable measurement of what a known amount of an impurity adds to a boundary's resistance. On elemental metals' clean boundaries this method missed its lab check, as in earlier studies, since real polycrystals resisted up to several times as much.", "the_dilute_site": {"about": "A negative energy favours the boundary over the guest's lowest such site in the bulk. That form was also relaxed in a larger cell, of 432 sites, and these energies count from there. In 20 tests, twice the area moved such an energy by about 0.04 eV on average (3 to 6% of the mean size), and by 0.2 eV at most. The lab check above isn't of these energies.", "sort": "in place of Mo", "distance_from_the_boundary's_plane_A": 2.44, "segregation_energy_eV": {"r²SCAN": -0.54, "PBEsol": -0.73, "RPBE": -0.61}}, "by_coverage": [{"guests_per_nm2": 1.22, "guests'_spacing_along_their_rows_and_between_those_A": [9.1, 9.1], "doubts": ["Some of these results are doubtful; see the notes after them."], "results": {"r²SCAN": {"specific_resistance_fOhm_m2": 16.7, "conductance_per_fOhm_m2": 0.04104, "perfect_crystal's_ballistic_conductance_per_fOhm_m2": 0.13, "percent_of_channels_reflected": 68.4, "program's_estimate_of_the_k_sum's_error_in_the_conductance_percent": 0.9}, "PBEsol": {"specific_resistance_fOhm_m2": 15.6, "conductance_per_fOhm_m2": 0.04448, "perfect_crystal's_ballistic_conductance_per_fOhm_m2": 0.144, "percent_of_channels_reflected": 69.2, "program's_estimate_of_the_k_sum's_error_in_the_conductance_percent": 1.0}, "LAK": {"specific_resistance_fOhm_m2": 18.4, "conductance_per_fOhm_m2": 0.03704, "perfect_crystal's_ballistic_conductance_per_fOhm_m2": 0.116, "percent_of_channels_reflected": 68.1, "program's_estimate_of_the_k_sum's_error_in_the_conductance_percent": 0.9}}, "clean_boundary's_specific_resistance_fOhm_m2": {"r²SCAN": 14.8, "PBEsol": 13.7, "LAK": 16.4}, "added_resistance_fOhm_m2": {"r²SCAN": 1.8, "PBEsol": 1.8, "LAK": 2.0}, "added_as_percent_of_the_clean": {"r²SCAN": 12, "PBEsol": 13, "LAK": 12}, "agreement": "All 3 methods with a value have it raise the resistance, by 12% to 13%.", "in_r²SCAN": {"guest's_neighbours_within_1.25_times_its_shortest_bonds_A": {"Si": [2.33, 2.38, 2.42, 2.46, 2.55, 2.55, 2.61, 2.65, 2.65]}, "widening_over_the_clean_boundary_A": -0.02, "grains'_slide_from_the_start_A": 0.03, "largest_change_in_a_distance_under_3.5_A_from_the_start_A": 0.01, "guest's_Bader_charge_e": -0.33}, "notes_on_the_results": {"doubts": ["In r²SCAN and PBEsol and LAK this cell or the clean one lacks the second, refined self-consistent run, so their difference is less sure.", "That matters more in this crystal. ", "In the transmission's longer slab r²SCAN leaves a force of 0.11 eV/Å on a relaxed atom.", "In r²SCAN, PBEsol and LAK: a crystal has few channels. "]}}, {"guests_per_nm2": 2.44, "guests'_spacing_along_their_rows_and_between_those_A": [6.4, 6.4], "doubts": ["Some of these results are doubtful; see the notes after them."], "results": {"r²SCAN": {"specific_resistance_fOhm_m2": 16.1, "conductance_per_fOhm_m2": 0.04209, "perfect_crystal's_ballistic_conductance_per_fOhm_m2": 0.13, "percent_of_channels_reflected": 67.6, "program's_estimate_of_the_k_sum's_error_in_the_conductance_percent": 1.0}, "PBEsol": {"specific_resistance_fOhm_m2": 14.1, "conductance_per_fOhm_m2": 0.04746, "perfect_crystal's_ballistic_conductance_per_fOhm_m2": 0.144, "percent_of_channels_reflected": 67.1, "program's_estimate_of_the_k_sum's_error_in_the_conductance_percent": 0.9}, "LAK": {"specific_resistance_fOhm_m2": 19.0, "conductance_per_fOhm_m2": 0.03627, "perfect_crystal's_ballistic_conductance_per_fOhm_m2": 0.116, "percent_of_channels_reflected": 68.8, "program's_estimate_of_the_k_sum's_error_in_the_conductance_percent": 1.0}}, "clean_boundary's_specific_resistance_fOhm_m2": {"r²SCAN": 14.8, "PBEsol": 13.7, "LAK": 16.4}, "added_resistance_fOhm_m2": {"r²SCAN": 1.2, "PBEsol": 0.4, "LAK": 2.6}, "added_as_percent_of_the_clean": {"r²SCAN": 8, "PBEsol": 3, "LAK": 16}, "agreement": "All 3 methods with a value have it raise the resistance, by 3% to 16%.", "in_r²SCAN": {"guest's_neighbours_within_1.25_times_its_shortest_bonds_A": {"Si": [2.32, 2.38, 2.44, 2.47, 2.54, 2.54, 2.61, 2.66, 2.66]}, "widening_over_the_clean_boundary_A": -0.03, "grains'_slide_from_the_start_A": 0.1, "largest_change_in_a_distance_under_3.5_A_from_the_start_A": 0.13, "guest's_Bader_charge_e": -0.34}, "notes_on_the_results": {"doubts": ["The methods differ by more than twofold on what the guest adds, so its size is unsettled.", "In r²SCAN and PBEsol and LAK this cell or the clean one lacks the second, refined self-consistent run, so their difference is less sure.", "That matters more in this crystal. ", "In the transmission's longer slab r²SCAN leaves a force of 0.11 eV/Å on a relaxed atom.", "In r²SCAN, PBEsol and LAK: a crystal has few channels. "]}}, {"guests_per_nm2": 4.89, "guests'_spacing_along_their_rows_and_between_those_A": [4.5, 4.5], "doubts": ["Some of these results are doubtful; see the notes after them."], "results": {"r²SCAN": {"specific_resistance_fOhm_m2": 16.4, "conductance_per_fOhm_m2": 0.04155, "perfect_crystal's_ballistic_conductance_per_fOhm_m2": 0.13, "percent_of_channels_reflected": 68.1, "program's_estimate_of_the_k_sum's_error_in_the_conductance_percent": 0.8}, "PBEsol": {"specific_resistance_fOhm_m2": 14.7, "conductance_per_fOhm_m2": 0.04626, "perfect_crystal's_ballistic_conductance_per_fOhm_m2": 0.145, "percent_of_channels_reflected": 68.0, "program's_estimate_of_the_k_sum's_error_in_the_conductance_percent": 0.7}, "LAK": {"specific_resistance_fOhm_m2": 19.7, "conductance_per_fOhm_m2": 0.03535, "perfect_crystal's_ballistic_conductance_per_fOhm_m2": 0.116, "percent_of_channels_reflected": 69.6, "program's_estimate_of_the_k_sum's_error_in_the_conductance_percent": 0.8}}, "clean_boundary's_specific_resistance_fOhm_m2": {"r²SCAN": 14.8, "PBEsol": 13.6, "LAK": 16.3}, "added_resistance_fOhm_m2": {"r²SCAN": 1.6, "PBEsol": 1.1, "LAK": 3.4}, "added_as_percent_of_the_clean": {"r²SCAN": 11, "PBEsol": 8, "LAK": 21}, "agreement": "All 3 methods with a value have it raise the resistance, by 8% to 21%.", "in_r²SCAN": {"guest's_neighbours_within_1.25_times_its_shortest_bonds_A": {"Si": [2.3, 2.33, 2.39, 2.44, 2.46, 2.54, 2.61]}, "widening_over_the_clean_boundary_A": -0.08, "grains'_slide_from_the_start_A": 0.32, "largest_change_in_a_distance_under_3.5_A_from_the_start_A": 0.39, "guest's_Bader_charge_e": -0.37}, "notes_on_the_results": {"doubts": ["The methods differ by more than twofold on what the guest adds, so its size is unsettled.", "In the transmission's longer slab r²SCAN leaves a force of 0.13 eV/Å on a relaxed atom.", "In r²SCAN, PBEsol and LAK: a crystal has few channels. "]}}], "the_boundary": {"about": "In r²SCAN, for the clean boundary in the periodic bicrystal. A bond joins unlike atoms within 3.28 Å. An atom is disturbed if its neighbours lie, as a root mean square, over a tenth of the shortest bond from their places in either grain.", "lattice_constants_A": [3.202, 3.202, 7.818], "energy_J_m2": 1.623, "excess_volume_A3_per_A2": 0.39, "repeat's_area_A2": 20.5, "the_boundary's_plane_is": "a mirror", "disturbed_atoms_per_nm2": 34.2, "net_bonds_missing_per_nm2": 9.8, "shortest_distances_A": {"bicrystal": {"Mo–Mo": 3.16, "Mo–Si": 2.44, "Si–Si": 2.26}, "bulk": {"Mo–Mo": 3.2, "Mo–Si": 2.6, "Si–Si": 2.58}}}, "structure_at_4.89_guests_per_nm2": {"guest's_place_among_the_atoms_between_counted_from_0": 12, "repeat_in_the_plane_A": [[4.528, 0.0, 0.0], [0.0, 4.5174, 0.0]], "lower_crystal": {"fills_the_heights_below_A": 3.792, "vectors_A": [[0.0, 4.5174, 0.0], [-4.528, 0.0, 0.0], [2.264, 1.1347, 1.9591]], "atoms_A": [["Mo", 3.413, 3.953, 6.074], ["Si", 3.413, 1.685, 7.388], ["Si", 3.413, -0.544, 8.678]]}, "atoms_between_A": [["Mo", 1.149, 2.818, 4.125], ["Si", 3.413, 1.7, 4.75], ["Si", 1.148, 0.546, 5.421], ["Mo", 3.413, 3.954, 6.086], ["Si", 1.149, 2.838, 6.713], ["Si", 3.412, 1.683, 7.388], ["Mo", 1.15, 0.57, 8.043], ["Si", 3.418, 3.96, 8.692], ["Si", 1.155, 2.824, 9.33], ["Mo", 3.413, 1.693, 10.016], ["Si", 1.162, 0.61, 10.56], ["Si", 3.386, 3.911, 11.388], ["Co", 1.22, 2.821, 11.631], ["Si", 3.089, 1.813, 12.729], ["Si", 0.837, 0.234, 12.877], ["Mo", 3.066, 4.137, 14.065], ["Si", 0.841, 0.618, 15.139], ["Si", 3.119, 1.89, 15.372], ["Mo", 0.847, 2.923, 16.224], ["Si", 3.112, 4.057, 16.78], ["Si", 0.849, 0.663, 17.572], ["Mo", 3.112, 1.797, 18.119], ["Si", 0.848, 2.915, 18.763], ["Si", 3.111, 4.065, 19.442], ["Mo", 0.848, 0.662, 20.108], ["Si", 3.111, 1.781, 20.728], ["Si", 0.847, 2.932, 21.407], ["Mo", 3.111, 4.049, 22.05], ["Si", 0.847, 0.646, 22.703], ["Si", 3.11, 1.8, 23.37], ["Mo", 0.846, 2.916, 24.011]], "upper_crystal": {"fills_the_heights_above_A": 24.334, "vectors_A": [[0.0, -4.5174, 0.0], [4.528, 0.0, 0.0], [-2.264, -1.1347, 1.9591]], "atoms_A": [["Mo", 3.109, -2.712, 18.134], ["Si", 3.109, -0.444, 19.448], ["Si", 3.109, 1.785, 20.739]]}}, "run_times": ["r²SCAN relaxation between two leads, in our DFT code (53 atoms): 12 s on one H200.", "r²SCAN relaxation of a bicrystal and its third vector, in our DFT code, 2 runs (84 to 168 atoms): 119 to 127 s each on 32 vCPUs (AMD EPYC, Intel Xeon).", "r²SCAN relaxation of a bicrystal and its third vector, in our DFT code, 2 runs (84 to 168 atoms): 8 to 9 s each on one H200.", "r²SCAN relaxation between two leads, in our DFT code, 3 runs (53 to 212 atoms): 44 to 333 s each on 32 vCPUs (AMD EPYC, Intel Xeon).", "r²SCAN transmission in our DFT code, 2 runs (107 to 428 atoms): 832 to 1,285 s each on one H100.", "PBEsol transmission in our DFT code, 2 runs (107 to 428 atoms): 365 to 512 s each on one H100.", "LAK transmission in our DFT code, 2 runs (107 to 428 atoms): 1,122 to 3,072 s each on one H100.", "r²SCAN transmission in our DFT code, 2 runs (107 to 214 atoms): 287 to 4,909 s each on 32 vCPUs (AMD EPYC, Intel Xeon).", "PBEsol transmission in our DFT code, 2 runs (107 to 214 atoms): 753 to 5,292 s each on 32 vCPUs (AMD EPYC 9755, Intel Xeon).", "LAK transmission in our DFT code, 2 runs (107 to 214 atoms): 1,507 to 4,799 s each on 32 vCPUs (Intel Xeon).", "r²SCAN relaxation of a bicrystal and its third vector, in our DFT code, 2 runs (42 atoms): 14 to 76 s each on 16 vCPUs (AMD EPYC).", "r²SCAN transmission in our DFT code (107 atoms): 123 s on one H200.", "PBEsol transmission in our DFT code (107 atoms): 98 s on one H200.", "LAK transmission in our DFT code (107 atoms): 167 s on one H200."]}